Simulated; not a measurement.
{"series": "Loss of CO from Al(CO)Z3 as a neutral molecule, in the gas", "what_changes": "the ligand Z, which stays", "about": "These values are gathered from the members' own records, and the series may have further members that aren't given here. A pair of members is compared in the methods that have both. The methods disagree on it if two put it in opposite orders, each by more than any stated margin, and it's otherwise too close to tell if one is within that margin. Signs are counted likewise. A percentage is null where the mean size is within the margin. Agreement between methods doesn't show that they're right.", "quantities": [{"quantity": "the reaction's enthalpy at 298 K, in kJ/mol", "methods_and_checks": ["Single points, in Gaussian bases, on PBE0-D3(BJ) structures, with shared vibrational and spin–orbit terms. CCSD(T) is in a triple-zeta basis, with MP2's correction to quadruple zeta. A member may never have been made. The check that follows covers only the members that are marked as within it. On 25 measured binding enthalpies of neutral ligands (mostly CO on transition metals, and amines and ethers on group 13), ωB97M-V is off by a mean of 13 kJ/mol (12%), and misses the marks that were set beforehand."], "members": [{"member": "AlH3(CO) (Z = H)", "note": "It's within the check.", "ωB97M-V": 40.8, "PBE0-D3(BJ)": 55.3, "r²SCAN-D4": 60.3, "ωB97M(2)": 41.2, "CCSD(T)": 39.5}, {"member": "AlMe3(CO) (Z = Me)", "note": "It's within the check.", "ωB97M-V": 25.8, "PBE0-D3(BJ)": 36.0, "r²SCAN-D4": 39.7, "ωB97M(2)": 27.3, "CCSD(T)": 26.6}, {"member": "AlEt3(CO) (Z = Et)", "note": "It's within the check.", "ωB97M-V": 29.1, "PBE0-D3(BJ)": 39.5, "r²SCAN-D4": 44.0, "ωB97M(2)": 30.2, "CCSD(T)": 29.5}, {"member": "AlF3(CO) (Z = F)", "note": "It's within the check.", "ωB97M-V": 56.7, "PBE0-D3(BJ)": 63.3, "r²SCAN-D4": 65.9, "ωB97M(2)": 59.2, "CCSD(T)": 56.2}, {"member": "AlCl3(CO) (Z = Cl)", "note": "It's within the check.", "ωB97M-V": 45.3, "PBE0-D3(BJ)": 55.4, "r²SCAN-D4": 56.9, "ωB97M(2)": 48.1, "CCSD(T)": 45.1}, {"member": "AlBr3(CO) (Z = Br)", "note": "It's within the check.", "ωB97M-V": 41.7, "PBE0-D3(BJ)": 53.2, "r²SCAN-D4": 55.0, "ωB97M(2)": 44.5, "CCSD(T)": 42.5}], "agreement": {"margin": 4.0, "all methods": {"on_each_member's_sign": {"agree": 6, "disagree": 0}, "on_each_pair's_order": {"agree": 11, "disagree": 0, "too_close_to_tell": 4}}, "PBE0-D3(BJ) against ωB97M-V": {"on_each_member's_sign": {"agree": 6, "disagree": 0}, "on_each_pair's_order": {"agree": 11, "disagree": 0, "too_close_to_tell": 4}, "mean_difference": 10.5, "mean_absolute_difference_as_percent_of_the_mean_size": 26.4, "mean_absolute_difference_in_changes_between_members_as_percent_of_their_mean_size": 21.5}, "r²SCAN-D4 against ωB97M-V": {"on_each_member's_sign": {"agree": 6, "disagree": 0}, "on_each_pair's_order": {"agree": 11, "disagree": 0, "too_close_to_tell": 4}, "mean_difference": 13.7, "mean_absolute_difference_as_percent_of_the_mean_size": 34.4, "mean_absolute_difference_in_changes_between_members_as_percent_of_their_mean_size": 30.4}, "ωB97M(2) against ωB97M-V": {"on_each_member's_sign": {"agree": 6, "disagree": 0}, "on_each_pair's_order": {"agree": 12, "disagree": 0, "too_close_to_tell": 3}, "mean_difference": 1.85, "mean_absolute_difference_as_percent_of_the_mean_size": 4.6, "mean_absolute_difference_in_changes_between_members_as_percent_of_their_mean_size": 8.9}, "CCSD(T) against ωB97M-V": {"on_each_member's_sign": {"agree": 6, "disagree": 0}, "on_each_pair's_order": {"agree": 12, "disagree": 0, "too_close_to_tell": 3}, "mean_difference": 0.0, "mean_absolute_difference_as_percent_of_the_mean_size": 1.7, "mean_absolute_difference_in_changes_between_members_as_percent_of_their_mean_size": 7.4}}}, {"quantity": "the length of the bond that breaks, in Å", "methods_and_checks": ["Relaxed in PBE0-D3(BJ), in the DFT code. On 33 measured gas-phase bond lengths, PBE0-D3(BJ) is off by a mean of 0.009 Å (0.5%), and passes the marks that were set beforehand."], "members": [{"member": "AlH3(CO) (Z = H)", "PBE0-D3(BJ)": 2.149}, {"member": "AlMe3(CO) (Z = Me)", "PBE0-D3(BJ)": 2.212}, {"member": "AlEt3(CO) (Z = Et)", "PBE0-D3(BJ)": 2.194}, {"member": "AlF3(CO) (Z = F)", "PBE0-D3(BJ)": 2.19}, {"member": "AlCl3(CO) (Z = Cl)", "PBE0-D3(BJ)": 2.172}, {"member": "AlBr3(CO) (Z = Br)", "PBE0-D3(BJ)": 2.155}]}]}